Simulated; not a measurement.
{"formula": "Zn2BrCl3", "space_group": "Pmm2", "property": "effective masses", "method": {"name": "r²SCAN+rVV10 without spin–orbit coupling or phonons, as the bare bands' conductivity masses, averaged over each edge's carriers at 300 K", "program": "The DFT code and BoltzTraP2 26.3.1", "known_error": "In our tests against HSE06 with spin–orbit coupling, r²SCAN's mean masses were 8% off for the electrons of 12 semiconductors and 13% off for the holes of nine, which were mostly too light."}, "notes": ["The layers lie in the ab plane.", "A carrier's mass is the harmonic mean over directions.", "The distance to the next band is the least at one k-point, among the states within 0.1 eV of the edge.", "Values are capped at 50 mₑ. A heavier mass is only rough, and the interpolation's noise can make it far too light.", "Coordinates of k are in the reciprocal axes of the conventional cell.", "The remaining notes are on the crystal's structure and ground state.", "The gap of a halide in r²SCAN+rVV10 is typically 25 to 35% too narrow, by our tests."], "values": {"electron_mass_mₑ": 0.37, "electron_masses_by_direction_mₑ": {"along b": 0.34, "along a": 0.37, "along c": 0.4}, "electron_mass_within_layers_mₑ": 0.35, "electron_density_of_states_mass_mₑ": 0.36, "effective_density_of_conduction_states_at_300_K_per_cm3": 5.5e+18, "conduction_bottom_at": "Γ", "distance_to_the_next_conduction_band_eV": 1.17, "hole_mass_mₑ": 1.4, "hole_masses_by_direction_mₑ": {"along a": 0.51, "along b": 7.8, "along c": "over 50"}, "hole_mass_within_layers_mₑ": 0.96, "hole_density_of_states_mass_mₑ": 3.8, "effective_density_of_valence_states_at_300_K_per_cm3": 1.9e+20, "valence_top_at": "zone-boundary point k = (0, 0.5, 0)", "distance_to_the_next_valence_band_eV": 0.74}, "structure": {"cell": {"a": 3.69, "b": 3.735, "c": 10.734}, "sites": [["Zn", "1a", 0, 0, 0], ["Zn", "1d", 0.5, 0.5, 0.4847], ["Br", "1b", 0, 0.5, 0.8594], ["Cl", "1b", 0, 0.5, 0.3607], ["Cl", "1c", 0.5, 0, 0.125], ["Cl", "1c", 0.5, 0, 0.6073]], "relaxed_in": "r²SCAN+rVV10", "starting_structure": "a calculated one from the Open Quantum Materials Database"}, "ground_state": {"method": "r²SCAN+rVV10", "program": "dft", "energy_above_hull_meV_per_atom": 4, "magnetic_order": "none"}, "notes_on_the_results": {"notes": ["Holes, whose edge lies at the zone-boundary point k = (0, 0.5, 0): 0.51 mₑ along a, 7.85 along b and over 7700 along c, with a harmonic mean of 1.44. Within the layers the mass runs from 0.51 mₑ along a to 7.85 along b, with a harmonic mean of 0.96. Their density-of-states mass, with all bands and valleys, is 3.84 mₑ. At the edge's own wavevector, the next band lies 1.06 eV lower. Among the states within 0.1 eV of the edge, that vertical distance falls to about 0.74 eV."]}, "run_times": {"this_property": ["r²SCAN+rVV10 single point with band energies, 3 runs (6 atoms, 72 k-points): from 5 s (bands at 1 k-point) to 9 s (bands at 80 k-points) on 4 vCPUs (AMD EPYC), summing to 22 s.", "r²SCAN+rVV10 single point with band energies, 4 runs (6 atoms, 72 k-points): from 5 s (bands at 251 k-points) to 21 s (bands at 320 k-points) on 16 vCPUs, summing to 39 s.", "BoltzTraP2, band interpolation and Boltzmann transport (6 atoms, 2 bands, 528 irreducible k-points): 19 s on 4 vCPUs (Intel Xeon).", "Together these used 13 vCPU-minutes."]}}